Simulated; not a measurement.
{"formula": "EuAg2Zn3", "space_group": "P6/mmm", "property": "plasma frequency and Fermi velocity", "method": {"name": "r²SCAN", "program": "The DFT code and BoltzTraP2 26.3.1", "known_error": "In our tests on 28 metals, its plasma frequencies missed the measured ones by 13% in the median and were mostly too high, most of all in the magnets Fe and FeSn, at 1.7 and 2.6 times the measured."}, "notes": ["BoltzTraP2 interpolated the bands from 915 irreducible k-points. The sums over the Fermi surface are at 300 K, without spin–orbit coupling. The plasma frequency is Drude's, unscreened. All electrons are taken to have one mean free path λ, which isn't calculated. Correlations that make electrons heavier are left out.", "These are the figures of the magnetic order that is given, and can change much with that order.", "The remaining notes are on the crystal's structure and ground state.", "r²SCAN puts Eu's filled 4f levels too high, which narrows the gap of a compound of divalent Eu or closes it, and its volume can be 5% too small.", "r²SCAN can choose the wrong magnetic order in a metal."], "caution": "The crystal's structure or ground state is in some doubt; see the notes after the results.", "structure": {"cell": {"a": 5.44, "c": 4.442}, "sites": [["Eu", "1a", 0, 0, 0], ["Ag", "2c", "1/3", "2/3", 0], ["Zn", "3g", 0.5, 0, 0.5]], "relaxed_in": "r²SCAN", "starting_structure": "a calculated one from the Open Quantum Materials Database"}, "values": {"plasma_frequency_eV": 5.71, "rms_fermi_velocity_1e5_m_per_s": 6.67, "resistivity_times_mean_free_path_1e-16_ohm_m2": 11.4, "lowest_plasma_frequency_eV": 5.41, "highest_plasma_frequency_eV": 6.27, "resistivity_times_mean_free_path_along_best_axis_1e-16_ohm_m2": 9.88, "resistivity_times_mean_free_path_along_worst_axis_1e-16_ohm_m2": 12.3, "spin_polarisation_of_current_percent": -21}, "ground_state": {"method": "r²SCAN", "program": "dft", "energy_above_hull_meV_per_atom": 1, "magnetic_order": "ferromagnetic", "kind_of_order_is_decided_in_this_method": false}, "notes_on_the_results": {"notes": ["The plasma frequency is 5.41 eV in the ab plane and 6.27 along c, with a root mean square of 5.71.", "The resistivity times λ is 12.3 × 10⁻¹⁶ Ω m² in the ab plane and 9.88 along c, with a harmonic mean of 11.4.", "The mean plasma frequency is 3.58 eV for the majority spin and 4.45 eV for the minority spin, which add in squares. In these sums the two spins have 0.34 and 0.19 states per eV and atom, with root-mean-square velocities of 5.22 and 8.70 × 10⁵ m/s. With one relaxation time, the current's spin polarisation is 21%, in favour of the minority spin.", "The remaining notes are on the crystal's structure and ground state.", "The magnetic order is undecided, since the lowest states are too close to rank with confidence."]}, "run_times": {"this_property": ["r²SCAN single point with band energies, 8 runs (6 atoms, 1,200 k-points, spin-polarised): from 10 s (bands at 363 k-points) to 35 s (bands at 320 k-points) on 16 vCPUs, summing to 2.7 min.", "BoltzTraP2, band interpolation and Boltzmann transport, 4 runs (6 atoms, 16 bands): from 46 s (152 irreducible k-points) to 59 s (915 irreducible k-points) on 4 vCPUs (Intel Xeon), summing to 3.5 min.", "Together these used 58 vCPU-minutes."]}}